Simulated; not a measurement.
{"series": "N2H4* + Cl* → NH2NH* + HCl* on Mo(321)", "what_changes": "the layer that covers the face", "about": "These values are gathered from the members' own records, and the series may have further members that aren't given here. A pair of members is compared in the methods that have both. The methods disagree on it if two put it in opposite orders, each by more than any stated margin, and it's otherwise too close to tell if one is within that margin. Signs are counted likewise. A percentage is null where the mean size is within the margin. Agreement between methods doesn't show that they're right.", "quantities": [{"quantity": "the top above the reactants, in eV", "methods_and_checks": ["Plane-wave PAW DFT. rev-vdW-DF2 made the structures and vibrations, from starts that learned potentials proposed, and r²SCAN+rVV10, optB88-vdW and RPBE are single points on those structures. optB88-vdW is close kin to rev-vdW-DF2, so their agreement shows little. RPBE has no dispersion, so it binds large fragments too weakly, to the slab and to each other. A star marks what is adsorbed. Energies are electronic, with no zero-point energy unless they say so. PET-MAD ran with D3 dispersion. A covered cell keeps its whole layer, and no barrier to getting through that is counted. Against 15 barriers of small molecules on Ru, Rh, Ir and NiAl, derived from measurements (three are those of functionals that match molecular beams, one of them RPBE), the mean absolute error was 0.41 eV (46% of the mean size) in rev-vdW-DF2, 0.50 (55%) in r²SCAN+rVV10, 0.35 (39%) in optB88-vdW and 0.16 (18%) in RPBE. On average rev-vdW-DF2 put the 7 from the gas 0.56 eV (77%) too low, the 5 splittings on the surface 0.29 eV (31%) too low and the 3 recombinations 0.28 eV (22%) too high. In rev-vdW-DF2, 29 differences between them of over 0.2 eV (0.87 on average) were 58% off, and 86% had the right sign. So rev-vdW-DF2 missed our pass mark (0.2 eV and 25%, with differences under 50% off and 85% right in sign). RPBE met it. Trends between faces are barely tested. No measured case had a halogen, a precursor or a large ligand, or was on Mo or a silicide. That check is of clean faces. Among spectators only two values were checked, water's binding among O on Ru and CO's barrier to burning among O on Rh (with 0.44 of a layer, against the measured 0.5), and the mean absolute error was 0.18 eV (20% of the mean size) in rev-vdW-DF2, 0.33 (37%) in r²SCAN+rVV10, 0.18 (21%) in optB88-vdW and 0.27 (30%) in RPBE. These are too few for a pass."], "members": [{"member": "none", "note": "On the lowest proposed path DFT couldn't converge this step's saddle, so the barrier is only an estimate, which may be too high or too low.", "r²SCAN+rVV10": 2.21, "optB88-vdW": 2.02, "RPBE": 1.83}, {"member": "Cl*, 8 in the cell, or 7.2 a nm²", "note": "Its own record lists doubts.", "rev-vdW-DF2": 1.75, "r²SCAN+rVV10": 1.81, "optB88-vdW": 1.79, "RPBE": 1.65}]}]}